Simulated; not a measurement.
{"formula": "K2NpBr2Cl4", "space_group": "I4/mmm", "property": "electric field gradients and quadrupole couplings", "method": {"name": "r²SCAN+U (U = 1 eV on Np)", "program": "dft", "known_error": "In our tests on 74 crystals, none a known magnet or with a U, 83 quadrupole couplings lay typically 10% from the measured ones, but small ones can be far off, and in four salts with nearly degenerate d orbitals Fe's Mössbauer splittings were mostly 1.6 to 3 times too large."}, "notes": ["The gradients are for atoms at rest. Vzz is the tensor's principal value of largest size. A coupling is the size of eQVzz/h, for the isotope's tabulated quadrupole moment Q (Stone, IAEA, INDC(NDS)-0833, 2021).", "Spin–orbit coupling is left out, which can move the gradients at and beside Np. In our tests it moved some heavy elements' by next to nothing, and Bi's in Bi₂Se₃ by over half.", "The gradients are those of the magnetic state, whose order, uneven filling of the orbitals or slight distortion can give a site a gradient or an asymmetry that the structure's symmetry forbids. Where it makes a site's atoms differ, the largest is given. An NQR line leaves out the hyperfine field of that order, which would split it.", "The remaining notes are on the crystal's structure and ground state.", "The ground state's moments on neptunium are the spins alone, without the orbital moments that spin–orbit coupling brings. The real moments on neptunium, and their order, may be quite different, or they may vanish.", "With spin–orbit coupling a gap in r²SCAN+U is usually too narrow, so it needn't be nearer the real one than the gap without.", "r²SCAN+U can choose the wrong magnetic order, or give one to a crystal that really has none."], "caution": "The crystal's structure or ground state is in some doubt; see the notes after the results.", "structure": {"cell": {"a": 7.325, "c": 10.893}, "sites": [["K", "4d", 0, 0.5, 0.25], ["Np", "2a", 0, 0, 0], ["Br", "4e", 0, 0, 0.2551], ["Cl", "8h", 0.2501, 0.2501, 0]], "relaxed_in": "r²SCAN+U (U = 1 eV on Np)", "starting_structure": "a calculated one from the Alexandria database"}, "values": {"sites": {"K": {"Vzz_1e21_V_per_m2": 0.26, "asymmetry": 0.0, "isotope": "39K", "quadrupole_coupling_size_MHz": 0.374, "highest_NQR_line_MHz": 0.187}, "Np": {"Vzz_1e21_V_per_m2": null}, "Br": {"Vzz_1e21_V_per_m2": 5.81, "asymmetry": 0.0, "isotope": "79Br", "quadrupole_coupling_size_MHz": 43.4, "highest_NQR_line_MHz": 21.7}, "Cl": {"Vzz_1e21_V_per_m2": 2.52, "asymmetry": 0.29, "Vzz_axis": "at right angles to c (towards a neighbouring Np)", "isotope": "35Cl", "quadrupole_coupling_size_MHz": 4.98, "highest_NQR_line_MHz": 2.53}}}, "ground_state": {"method": "r²SCAN+U", "program": "dft", "energy_above_hull_meV_per_atom": 36, "magnetic_order": "antiferromagnetic", "kind_of_order_is_decided_in_this_method": false}, "notes_on_the_results": {"notes": ["In 10²¹ V/m², Vzz comes out as +16.0 (asymmetry 0.00) at Np. That isn't given as a value, since the f shell may be partly filled, and this calculation can't be relied on for which of its orbitals are filled.", "By Löwdin's projections, Cl's p orbital along the axis of Vzz holds 1.74 electrons, and the two across it 1.85 each on average. These counts move charge from anions to cations, so they compare only between sites with like neighbours, and to about 0.03 electron. In our tests an imbalance of under 0.2 electron followed the gradient poorly.", "The remaining notes are on the crystal's structure and ground state.", "The magnetic order is undecided, since the lowest states are too close to rank with confidence. The spins lie 7.3 Å or more apart and hardly couple, so they would be paramagnetic at all but the lowest temperatures.", "The gap depends on the order: in r²SCAN+U and on the same k-points, another state, with a net moment of 3.0 μB per formula unit, has a gap that is 0.18 eV narrower.", "The electrons with a U may settle in several states, and this is the lowest that a search found in this cell."]}, "run_times": {"this_property": ["r²SCAN+U single point with electric field gradients (18 atoms, 64 k-points, spin-polarised): 30 s on 16 vCPUs (Intel Xeon).", "r²SCAN+U single point (18 atoms, 64 k-points, spin-polarised): 59 s on 16 vCPUs (Intel Xeon).", "Together these used 24 vCPU-minutes."]}}